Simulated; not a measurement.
{"formula": "Hf4MnNiP2", "space_group": "Pm", "property": "relaxed structure and formation energy", "method": {"name": "r²SCAN", "program": "dft", "known_error": "On magnetic metals in our tests, it missed measured formation enthalpies by 0.08 eV per atom and volumes by 2% on average. Its competing phases and elements may have used any of our builds. Put on one zero, their energies agreed within 0.13 meV per atom in nine of ten, but about one magnetic run in fifty ended in another state."}, "notes": ["A learned potential took the relaxation's first steps, and DFT finished it. No distortion of lower symmetry was looked for, except any that an order of spins or orbitals brings, so the crystal may be unstable against one.", "The values with spin–orbit coupling rest on a further run, with no atom moved and the spins started along c. All the others leave it out.", "The hull is built from a list of measured and predicted phases of these elements, in the same method. Most of those were relaxed by a learned potential and then loosely by DFT, which in a few left the potential's cell as it was.", "In our tests the cohesive energies of 22 transition metals missed by 0.4 eV per atom on average, and a compound carries its elements' errors in proportion.", "The states at the Fermi level are averaged over about 0.1 eV.", "A label such as Hf1 counts that element's sites, in the structure's order.", "Our list of phases has no other structure of this formula, so none was compared.", "r²SCAN can give a metal moments that are too large, or that the real one lacks, and can choose the wrong order."], "values": {"formation_energy_eV_per_atom": -0.883, "energy_above_hull_meV_per_atom": 67, "cohesive_energy_eV_per_atom": 5.9, "band_gap_eV": 0.0, "states_at_fermi_level_per_eV_per_atom": 0.41, "unenhanced_sommerfeld_coefficient_mJ_per_K2_per_mol_of_atoms": 0.96, "density_g_per_cm3": 11.2, "volume_Å3_per_atom": 16.49, "magnetic_order": "antiferromagnetic", "kind_of_order_is_decided_in_this_method": true, "net_moment_μB_per_formula_unit": 0.0, "formation_energy_with_spin_orbit_eV_per_atom": -0.885, "band_gap_with_spin_orbit_eV": 0.0, "states_at_fermi_level_with_spin_orbit_per_eV_per_atom": 0.41, "dimensions_of_bonding": 3, "is_polar": true, "nearest_neighbours_Å": {"Ni–P": 2.28, "Mn–P": 2.34, "Hf–Ni": 2.67, "Hf–Mn": 2.69, "Hf–P": 2.69}, "neighbours": {"Hf1": "2 Ni at 2.67 Å, 3 P (2 at 2.71 and 1 at 2.82 Å), 2 Mn at 2.73 and 2.86 Å and 8 Hf at 3.30 to 3.59 Å", "Hf2": "2 Ni at 2.68 Å, 4 P (2 at 2.70, 1 at 2.75 and 1 at 2.80 Å), 1 Mn at 2.90 Å and 8 Hf at 3.28 to 3.59 Å", "Hf3": "4 P (2 at 2.69, 1 at 2.70 and 1 at 2.86 Å), 2 Mn at 2.69 Å, 1 Ni at 2.83 Å and 8 Hf (2 at 3.33, 4 at 3.34 and 2 at 3.59 Å)", "Hf4": "2 Mn at 2.70 Å, 3 P (2 at 2.70 and 1 at 2.91 Å), 2 Ni at 2.75 and 2.82 Å and 8 Hf at 3.28 to 3.59 Å", "Mn": "2 P at 2.34 Å (100° apart) and 7 Hf at 2.69 to 2.90 Å", "Ni": "2 P at 2.28 Å (104° apart) and 7 Hf at 2.67 to 2.83 Å", "P1": "2 Ni at 2.28 Å (104° apart) and 7 Hf at 2.69 to 2.82 Å", "P2": "2 Mn at 2.34 Å (100° apart) and 7 Hf at 2.70 to 2.91 Å"}, "shortest_distances_of_other_pairs_Å": {"Mn–Mn": 3.59, "Ni–Ni": 3.59}, "lowest_mixture_of_other_formulas": [{"formula": "Hf2NiP", "space_group": "P2_1/m", "share_of_atoms": 0.5, "formation_energy_eV_per_atom": -1.039, "structure_is_from": "the Materials Project"}, {"formula": "Hf3P2", "space_group": "Pnma", "share_of_atoms": 0.312, "formation_energy_eV_per_atom": -1.26, "structure_is_from": "the Materials Project"}, {"formula": "HfMn2", "space_group": "P6_3/mmc", "share_of_atoms": 0.188, "formation_energy_eV_per_atom": -0.192, "structure_is_from": "the Materials Project"}], "energy_above_that_mixture_meV_per_atom": 67}, "structure": {"cell": {"a": 5.218, "b": 3.591, "c": 7.471, "beta": 109.52}, "sites": [["Hf", "1a", 0, 0, 0], ["Hf", "1a", 0.4927, 0, 0.4906], ["Hf", "1b", 0.0651, 0.5, 0.6403], ["Hf", "1b", 0.563, 0.5, 0.1433], ["Mn", "1a", 0.4183, 0, 0.8579], ["Ni", "1b", 0.1366, 0.5, 0.2816], ["P", "1a", 0.9229, 0, 0.3566], ["P", "1b", 0.6464, 0.5, 0.7767]], "relaxed_in": "r²SCAN", "before_relaxation": {"source": "a calculated one from the Open Quantum Materials Database", "space_group": "Pm", "cell": {"a": 5.221, "b": 3.57, "c": 7.446, "beta": 109.4}, "sites": [["Hf", "1a", 0, 0, 0], ["Hf", "1a", 0.4901, 0, 0.4945], ["Hf", "1b", 0.0661, 0.5, 0.6482], ["Hf", "1b", 0.5568, 0.5, 0.139], ["Mn", "1a", 0.4134, 0, 0.86], ["Ni", "1b", 0.1355, 0.5, 0.285], ["P", "1a", 0.9179, 0, 0.3593], ["P", "1b", 0.6446, 0.5, 0.7811]]}}, "notes_on_the_results": {"notes": ["Through their 3 P, Hf1 and Hf4 each share edges with 3 Hf, and corners with 12 Hf (Hf–P–Hf 74 to 153°). Through their 4 P, Hf2 and Hf3 each share edges with 5 Hf, and corners with 14 Hf (Hf–P–Hf 74 to 153°). That count leaves out Mn and Ni.", "The formation energy is relative to hcp Hf, antiferromagnetic δ-Mn (lower in r²SCAN than its usual form), ferromagnetic fcc Ni and black P (measured enthalpies usually start from red P or else from white P, which lies higher)."]}, "run_times": {"relaxation_and_ground_state": ["The learned potential PET-OMat, first guess at the structure, which DFT may not use (8 atoms): 10 s on 4 vCPUs (AMD EPYC).", "r²SCAN single point, 9 runs (8 atoms): from 17 s (240 k-points, light settings) to 48 s (240 k-points, spin-polarised, light settings) on 4 vCPUs (AMD EPYC), summing to 5.5 min.", "r²SCAN single point, 17 runs (spin-polarised): from 14 s (8 atoms, 320 k-points, light settings) to 85 s (32 atoms, 72 k-points, light settings) on 16 vCPUs (AMD EPYC), summing to 10 min.", "r²SCAN relaxation, 2 runs (spin-polarised): 47 s (8 atoms, 288 k-points, 7 steps) and 56 s (16 atoms, 140 k-points, 5 steps) on 16 vCPUs (AMD EPYC).", "r²SCAN single point with band energies (16 atoms, 336 k-points, bands at 244 k-points, spin-polarised): 2.5 min on 16 vCPUs (AMD EPYC).", "r²SCAN single point with density of states (16 atoms, 70 k-points, 560-point k-mesh for the density of states, spin-polarised): 69 s on 16 vCPUs (AMD EPYC).", "r²SCAN+SOC single point with density of states (16 atoms, 70 k-points, 560-point k-mesh for the density of states): 4.3 min on 16 vCPUs (AMD EPYC).", "Together these used 5.7 vCPU-hours."]}}